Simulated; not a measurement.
{"formula": "LaRh6Ge3Sb", "space_group": "P-6m2", "property": "Mössbauer parameters", "of": {"nucleus": "121Sb"}, "method": {"name": "r²SCAN", "program": "dft", "known_error": "In our tests its isomer shifts missed 16 measured ones by 0.5 mm/s on average, and its quadrupole couplings missed 83 measured ones of various elements, three of them Sb's, by 10% in the median."}, "notes": ["The parameters are for atoms at rest. Velocities are for the γ ray of 37.13 keV. The coupling is eQVzz, for the ground level's tabulated quadrupole moment Q of −543 mb (Stone, IAEA, INDC(NDS)-0833, 2021).", "The isomer shift is against InSb, from the density at the nucleus by a straight line that is fitted to the measured shifts of 16 sites. In our tests that line put InSb itself at +0.47 mm/s, and not at zero. How well it ranks similar crystals hasn't been tested.", "Spin–orbit coupling is left out, which can move the gradients at and beside Sb. In our tests it moved some heavy elements' by next to nothing, and Bi's in Bi₂Se₃ by over half."], "structure": {"cell": {"a": 7.306, "c": 3.924}, "sites": [["La", "1a", 0, 0, 0], ["Rh", "3j", 0.5376, 0.4624, 0], ["Rh", "3k", 0.1953, 0.8047, 0.5], ["Ge", "3k", 0.8006, 0.1994, 0.5], ["Sb", "1c", "1/3", "2/3", 0]], "relaxed_in": "r²SCAN", "starting_structure": "a calculated one from the Open Quantum Materials Database"}, "values": {"sites": {"Sb": {"isomer_shift_mm_per_s": 2.88, "quadrupole_coupling_mm_per_s": -0.88, "Vzz_1e21_V_per_m2": 2.01, "asymmetry": 0, "Vzz_axis": "along c"}}}, "ground_state": {"method": "r²SCAN", "program": "dft", "energy_above_hull_meV_per_atom": 21, "magnetic_order": "none"}, "notes_on_the_results": {"notes": ["By Löwdin's projections, Sb's valence shell holds 1.46 s and 3.21 p electrons, of which the p orbital along the axis of Vzz holds 1.05 electrons, and the two across it 1.08 each on average. These counts move charge from anions to cations, so they compare only between sites with like neighbours, and to about 0.03 electron. In our tests an imbalance of under 0.2 electron followed the gradient poorly. In a few test crystals an s electron was worth about −19 mm/s of shift, and a p electron +1."]}, "run_times": {"this_property": ["r²SCAN single point with electric field gradients (11 atoms, 1,296 k-points): 16 s on 16 vCPUs (AMD EPYC).", "r²SCAN single point with electric field gradients (11 atoms, 637 k-points): 28 s on 4 vCPUs (AMD EPYC).", "r²SCAN single point (11 atoms, 637 k-points): 52 s on 4 vCPUs (AMD EPYC).", "Together these used 9.6 vCPU-minutes."]}}